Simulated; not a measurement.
{"formula": "ZnInAlTe2Se2", "space_group": "C2", "property": "relaxed structure and formation energy", "method": {"name": "r²SCAN+rVV10", "program": "dft"}, "notes": ["A learned potential took the relaxation's first steps, and DFT finished it. No distortion of lower symmetry was looked for, except any that an order of spins or orbitals brings, so the crystal may be unstable against one.", "The values with spin–orbit coupling rest on a further run, with no atom moved. All the others leave it out.", "The hull is built from a list of measured and predicted phases of these elements, in the same method. Most of those were relaxed by a learned potential and then loosely by DFT, which in a few left the potential's cell as it was.", "Our list of phases has no other structure of this formula, so none was compared.", "The gap in r²SCAN+rVV10 is typically 20 to 30% too narrow, by our tests.", "With spin–orbit coupling a gap in r²SCAN+rVV10 is usually too narrow, so it needn't be nearer the real one than the gap without."], "values": {"formation_energy_eV_per_atom": -0.66, "energy_above_hull_meV_per_atom": 65, "cohesive_energy_eV_per_atom": 3.3, "band_gap_eV": 1.49, "gap_is_direct": true, "least_direct_gap_eV": 1.49, "density_g_per_cm3": 5.14, "volume_Å3_per_atom": 28.61, "magnetic_order": "none", "formation_energy_with_spin_orbit_eV_per_atom": -0.655, "band_gap_with_spin_orbit_eV": 1.37, "least_direct_gap_with_spin_orbit_eV": 1.37, "dimensions_of_bonding": 3, "is_polar": true, "nearest_neighbours_Å": {"Al–Se": 2.42, "Zn–Se": 2.51, "Al–Te": 2.62, "In–Se": 2.62}, "neighbours": {"Zn": "2 Se at 2.51 Å and 2 Te at 2.64 Å [ZnSe₂Te₂ tetrahedron]", "In": "2 Se at 2.62 Å and 2 Te at 2.76 Å [InSe₂Te₂ tetrahedron, angles 107 to 116°]", "Al": "2 Se at 2.42 Å and 2 Te at 2.62 Å [AlSe₂Te₂ tetrahedron, angles 105 to 112°]", "Te": "1 Al at 2.62 Å, 1 Zn at 2.64 Å and 1 In at 2.76 Å", "Se": "1 Al at 2.42 Å, 1 Zn at 2.51 Å and 1 In at 2.62 Å"}, "lowest_mixture_of_other_formulas": [{"formula": "ZnAl2Se4", "space_group": "I-4", "share_of_atoms": 0.5, "formation_energy_eV_per_atom": -0.976, "structure_is_from": "the Materials Project"}, {"formula": "ZnIn2Te4", "space_group": "I-4", "share_of_atoms": 0.5, "formation_energy_eV_per_atom": -0.473, "structure_is_from": "the Materials Project"}], "energy_above_that_mixture_meV_per_atom": 65}, "structure": {"cell": {"a": 8.168, "b": 11.757, "c": 5.835, "beta": 134.37}, "sites": [["Zn", "2a", 0, 0, 0], ["In", "2b", 0, 0.7366, 0.5], ["Al", "2a", 0, 0.5028, 0], ["Te", "4c", 0.2158, 0.3672, 0.4944], ["Se", "4c", 0.2385, 0.1186, 0.9668]], "relaxed_in": "r²SCAN+rVV10", "before_relaxation": {"source": "a calculated one from the Open Quantum Materials Database", "space_group": "C2", "cell": {"a": 8.248, "b": 11.97, "c": 5.9, "beta": 134.25}, "sites": [["Zn", "2a", 0, 0, 0], ["In", "2b", 0, 0.7374, 0.5], ["Al", "2a", 0, 0.503, 0], ["Te", "4c", 0.2131, 0.3678, 0.4928], ["Se", "4c", 0.239, 0.1193, 0.9661]]}}, "notes_on_the_results": {"notes": ["Through its 2 Te and 2 Se, Zn shares corners with 4 In and 4 Al. Through its 2 Te and 2 Se, In shares corners with 4 Zn and 4 Al. Through its 2 Te and 2 Se, Al shares corners with 4 Zn and 4 In.", "The formation energy is relative to hcp Zn, fcc In, fcc Al, trigonal Te and trigonal Se.", "No moments survive from a start with parallel spins.", "The band gap is direct, at Γ."], "on_the_method": {"known_error": "On compounds with a large volume per atom in our tests, it missed measured formation enthalpies by 0.06 eV per atom and volumes by 1.7% on average. Its competing phases and elements may have used any of our builds. Put on one zero, their energies agreed within 0.13 meV per atom in nine of ten, but about one magnetic run in fifty ended in another state."}}, "run_times": {"relaxation_and_ground_state": ["The learned potential PET-MAD, first guess at the structure, which DFT may not use (7 atoms): 9 s on 4 vCPUs (AMD EPYC).", "r²SCAN+rVV10 single point, 3 runs (7 atoms): from 10 s (32 k-points) to 23 s (200 k-points) on 4 vCPUs (AMD EPYC), summing to 51 s.", "r²SCAN+rVV10 relaxation (7 atoms, 48 k-points, 6 steps): 23 s on 4 vCPUs (AMD EPYC).", "r²SCAN+rVV10 single point with band energies (7 atoms, 48 k-points, bands at 109 k-points): 11 s on 16 vCPUs (AMD EPYC).", "r²SCAN+rVV10 single point with band energies (7 atoms, 48 k-points, bands at 27 k-points): 15 s on 4 vCPUs (AMD EPYC).", "r²SCAN+rVV10+SOC single point with band energies, 2 runs (7 atoms, 32 k-points): 10 s (bands at 8 k-points) and 17 s (with a search for the band edges over many further k-points) on 16 vCPUs (AMD EPYC).", "Together these used 17 vCPU-minutes."]}}